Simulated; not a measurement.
{"formula": "Fe5Al2", "space_group": "R-3m", "property": "phonon-limited electrical resistivity", "method": {"name": "Harmonic phonons and their coupling to each spin's electrons by linear response in PBEsol, without spin–orbit coupling, and then the Boltzmann equation with the spins held in the ground state's order, whose result our own script scales to the converged plasma energies", "program": "dft", "known_error": "It leaves out magnons and disorder of the spins, and in our tests it gave 0.24 to 0.79 times the measured resistivities of seven magnets that are ordered at 300 K, and Fe's current a polarisation of 21%, against 77% measured in a film (arXiv:2412.20531)."}, "notes": ["The mesh of phonons stands for a supercell 13 Å wide.", "The resistivity that is given without an axis is the inverse of the conductivity's mean over directions, any mean free path is a mean too, and each plasma energy a root mean square.", "Magnons and disorder of the spins are left out. They add to the resistivity and mix the two spins' currents, the more so the nearer the ordering temperature is, which isn't calculated here.", "A magnet's phonons are interpolated plainly, with no correction from the mesh for the Fermi surface, which can put λ a fifth or more off.", "These numbers are for spins that are held in order, which can itself make directions differ. If the real crystal orders only below 300 K, or not at all, then at 300 K its current isn't polarised, and any disordered moments may scatter more than the phonons do.", "It's in PBEsol since we don't run r²SCAN's linear response on magnets.", "The remaining notes are on the crystal's structure and ground state.", "r²SCAN puts the magnetic metals Cr, Fe and Co too low in energy beside many of their compounds, so one that has been made can seem unstable, most of all where that element is among its competing phases.", "r²SCAN can give a metal moments that are too large, or that the real one lacks, and can choose the wrong order."], "caution": "Some of these results are doubtful; see the notes after them.", "structure": {"cell": {"a": 4.098, "c": 17.592}, "sites": [["Fe", "3a", 0, 0, 0], ["Fe", "6c", 0, 0, 0.1472], ["Fe", "6c", 0, 0, 0.285], ["Al", "6c", 0, 0, 0.4249]], "relaxed_in": "r²SCAN", "starting_structure": "a guess, made by putting other elements into another crystal's structure, and relaxing or resizing it with learned potentials"}, "values": {"resistivity_300K_microohm_cm": 14, "resistivity_by_axis_300K_microohm_cm": {"a": 11, "c": 28}, "current_weighted_mean_free_path_300K_nm": 13, "currents_spin_polarisation_towards_the_majority_percent": 88, "largest_size_of_that_polarisation_along_any_direction_percent": 92, "carriers_by_spin": {"majority": {"plasma_energy_eV": 3.6, "states_at_fermi_level_per_eV_per_atom": 0.24, "electron_phonon_coupling_lambda": 0.17, "transport_electron_phonon_coupling": 0.18}, "minority": {"plasma_energy_eV": 1.4, "states_at_fermi_level_per_eV_per_atom": 0.34, "electron_phonon_coupling_lambda": 0.37, "transport_electron_phonon_coupling": 0.39}}}, "ground_state": {"method": "r²SCAN", "program": "dft", "energy_above_hull_meV_per_atom": 17, "magnetic_order": "ferromagnetic"}, "notes_on_the_results": {"notes": ["The values aren't for the structure given, but for the one to which it relaxes again in PBEsol, where its volume is 5.0% smaller. The moments within its atoms' spheres are 21% below the ground state's, and its net moment is 9.98 μB per formula unit, against the ground state's 12.13.", "The current is shared between the spins by Ziman's formula, as if only phonons scattered, and no collision flipped a spin. Its polarisation is then +88% in the mean over directions, and runs from +63% to +92% with the direction.", "Any mean free path isn't scaled to the converged plasma energies, and its convergence wasn't checked. With an eighth of the points on the mesh for the Fermi surface, the resistivity differs by up to 2%. For any spin that carries much of the current, the full mesh's density of states is within 3% of the converged one. The phonons' own mesh wasn't refined. The phonons were calculated directly at none of the wavevectors that would double the primitive cell, so an instability there could be missed."]}, "run_times": {"this_property": ["PBEsol single point, 2 runs (7 atoms, spin-polarised): 6 s (108 k-points) and 16 s (1,323 k-points) on 4 vCPUs (AMD EPYC).", "PBEsol relaxation (7 atoms, 500 k-points, spin-polarised, 7 steps): 20 s on 4 vCPUs (AMD EPYC).", "PBEsol DFPT electron–phonon coupling with its ground state and Boltzmann resistivity (7 atoms, 675 k-points, 25-point q-mesh, 12,800-point fine k- and q-mesh, spin-polarised): 41 min on 60 vCPUs (Intel Xeon).", "Together these used 41 vCPU-hours."]}}